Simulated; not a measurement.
{"formula": "C18H26N2O20Yb2", "space_group": "P-1", "property": "Bader charges", "method": {"name": "r²SCAN+rVV10, with Bader's analysis of the density", "program": "our DFT code", "known_error": "In our tests on over 100 crystals, our DFT code's and VASP's mean charges of an element differed by 0.01 e in the median, and by about 0.3 e at most, in perchlorates, where our DFT code's match a calculation with all the electrons."}, "notes": ["Sites are numbered by element in the order of the structure's list, and are given only where an element's atoms differ by 0.05 e or more.", "A Bader charge is not an oxidation state: in a salt it's usually smaller, and in an alloy it also counts how the atoms share the space.", "Our own script averages the atoms' charges, and gives any maximum of the density on a bond between two like atoms of a non-metal or metalloid to those atoms.", "The values leave out spin–orbit coupling.", "The remaining notes are on the crystal's structure and ground state.", "r²SCAN binds trivalent Yb too weakly, by about 0.6 eV for each Yb atom beyond its usual error, and divalent YbCl₂ by 0.4, in our tests against measurement. It also puts Yb's filled 4f levels too high, which narrows the gap of a compound of divalent Yb or closes it.", "Beside the open 4f shell of trivalent Ce, Eu or Yb, the gap in r²SCAN+rVV10 usually opens at the 4f levels, and was 4 to 8 times too narrow in our tests on five oxides.", "With spin–orbit coupling a gap in r²SCAN+rVV10 is usually too narrow, so it needn't be nearer the real one than the gap without.", "r²SCAN+rVV10 can choose the wrong magnetic order, or give one to a crystal that really has none."], "caution": "The crystal's structure or ground state is in some doubt; see the notes after the results.", "structure": {"cell": {"a": 5.27, "b": 8.625, "c": 15.114, "alpha": 107.82, "beta": 90.74, "gamma": 95.22}, "sites": [["N", "2i", 0.1494, 0.1455, 0.3879], ["H", "2i", 0.0855, 0.2256, 0.2747], ["H", "2i", 0.0576, 0.0163, 0.6447], ["H", "2i", 0.0368, 0.9017, 0.8972], ["H", "2i", 0.2911, 0.8781, 0.1567], ["H", "2i", 0.2598, 0.9548, 0.0279], ["H", "2i", 0.2102, 0.5809, 0.568], ["H", "2i", 0.2385, 0.0863, 0.5057], ["H", "2i", 0.1365, 0.742, 0.9033], ["H", "2i", 0.3221, 0.1394, 0.6508], ["H", "2i", 0.4959, 0.7664, 0.1745], ["H", "2i", 0.3438, 0.6479, 0.0322], ["H", "2i", 0.4567, 0.0708, 0.103], ["H", "2i", 0.4356, 0.3833, 0.0569], ["Yb", "2i", 0.0615, 0.6507, 0.2584], ["C", "2i", 0.218, 0.2333, 0.3318], ["C", "2i", 0.2237, 0.4645, 0.9074], ["C", "2i", 0.3095, 0.7253, 0.4332], ["C", "2i", 0.3036, 0.1571, 0.4608], ["C", "2i", 0.3891, 0.6588, 0.5804], ["C", "2i", 0.4486, 0.3313, 0.3444], ["C", "2i", 0.4299, 0.5542, 0.9789], ["C", "2i", 0.4652, 0.7451, 0.5195], ["C", "2i", 0.5142, 0.4323, 0.282], ["O", "2i", 0.0426, 0.5418, 0.892], ["O", "2i", 0.1088, 0.6296, 0.4148], ["O", "2i", 0.1435, 0.1317, 0.6686], ["O", "2i", 0.1924, 0.8579, 0.9104], ["O", "2i", 0.2853, 1.0137, 0.0952], ["O", "2i", 0.231, 0.317, 0.8579], ["O", "2i", 0.3245, 0.8012, 0.1913], ["O", "2i", 0.2563, 0.5166, 0.7185], ["O", "2i", 0.3367, 0.4629, 0.235], ["O", "2i", 0.3848, 0.8007, 0.3761]], "relaxed_in": "r²SCAN+rVV10", "starting_structure": "a measured one from the Crystallography Open Database"}, "values": {"mean_charges_e": {"N": -1.33, "H": 0.43, "Yb": 2.28, "C": 0.69, "O": -1.28}, "charges_of_unlike_sites_e": {"H1": 0.11, "H2": 0.64, "H3": 0.62, "H4": 0.65, "H5": 0.63, "H6": 0.15, "H7": 0.09, "H8": 0.64, "H9": 0.65, "H10": 0.65, "H11": 0.06, "H12": 0.63, "H13": 0.08, "C1": 0.58, "C2": 1.67, "C3": 1.7, "C4": 0.58, "C5": -0.02, "C6": 0.0, "C7": 0.0, "C8": -0.01, "C9": 1.76, "O1": -1.27, "O2": -1.26, "O3": -1.31, "O4": -1.26, "O5": -1.26, "O6": -1.28, "O7": -1.3, "O8": -1.29, "O9": -1.29, "O10": -1.28}, "mean_basin_volumes_Å3": {"N": 15.0, "H": 3.4, "Yb": 11.8, "C": 8.1, "O": 16.8}}, "ground_state": {"method": "r²SCAN+rVV10", "program": "our DFT code", "energy_above_hull_meV_per_atom": 115, "magnetic_order": "ferromagnetic", "kind_of_order_is_decided_in_this_method": false}, "notes_on_the_results": {"notes": ["The basins leave out 4% of the cell, where the density is under 0.001 electrons per bohr³.", "The remaining notes are on the crystal's structure and ground state.", "Its volume ends 9% smaller than in the measured structure from which it began. The calculation leaves out thermal and zero-point expansion.", "The magnetic order is undecided, since the lowest states are too close to rank with confidence.", "The ground state's band edges weren't searched for again with spin–orbit coupling, so its gap with that may be too wide."]}, "run_times": {"this_property": ["Our DFT code, r²SCAN+rVV10 single point with Bader charges (68 atoms, 64 k-points, spin-polarised): 14 min on 16 vCPUs (Intel Xeon)."]}}